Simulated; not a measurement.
{"property": "core-level binding energies and their shifts (XPS)", "surface": "bare Pt(111)", "species": "What this step leaves on the surface.", "step": "Dissociative adsorption, on bare Pt(111): H₂O dissociates at a bond to H", "equation": "H₂O → OH* + H*", "notation": "A star marks what is bound to the surface.", "molecules": ["H₂O, water"], "structure_from": "r²SCAN+rVV10 in our DFT code relaxed it, after a search with a learned potential. In that functional the step's energy is +0.06 eV, where a negative one is downhill. That doesn't show that the step occurs, and the product may have lower forms.", "series": ["Core levels after a step on several surfaces: H₂O dissociates at a bond to H, changing the surface", "Core levels after a step on bare Pt(111): HY dissociates at a bond to H, changing the molecule HY"], "slab": "The slab was cut from the bulk crystal, with 4 atomic layers. The lowest 2 are held at the bulk's places. Here its cell has 64 Pt, O and 2 H in all, on 1.07 nm², which makes 0.94 of the added species per nm².", "definition": "A binding energy is the energy that takes one electron out of that atom's core shell, with the other electrons relaxed and the nuclei held, as in the main line of an X-ray photoelectron spectrum (XPS). It counts from the Fermi level. For a shift from a gas, the clean face's work function is added. A shift is this line less the other, so that a positive one is a higher binding energy. Its initial-state part is the change in the depth of the shell's Kohn–Sham level without a hole, and its final-state part is the rest, which is negative where the hole is better screened. Satellites, multiplets and vibrations are left out.", "method": "Plane-wave PAW DFT in VASP 6.6.1, in r²SCAN, RPBE and PBEsol, all on that one structure, with a cutoff of 450 eV, real-space projectors, Gaussian smearing of 0.15 eV, a Γ-centred 3×3 mesh, and the Coulomb kernel cut off across the vacuum. The PAW files are Pt, O and H. Each energy is the difference of two self-consistent total energies, with and without the hole (ΔSCF). The hole is spherical and has no spin, and the rest of the core is frozen. The runs have no spin. The electron goes to the Fermi level. Our own classical correction, for a charge and its mirror image with the calculated dipole, takes out the repulsion of the hole's periodic images. Charges are Bader's, from critic2, and count the hole's own. They're only a rough guide to a shift, since a hole makes its atom's basin swell, and the border between two atoms of one element moves easily. So a species' gain of Bader electrons overstates what the hole draws from the slab, most of all where its atom is bonded to the surface. A bond here is a distance within about 0.4 Å of the sum of two covalent radii.", "scale": "The calculation gives only differences, so each functional is made to match one measured line of each element, which no shift depends on: O 1s at 539.9 eV in H2O gas (as given by Ozaki et al., 2016); Pt 4f7/2 at 71.07 eV from the Fermi level in platinum (as given by NIST Technical Note 1289).", "known_errors": "Our lab check was on faces of metals, clean and with atoms or small molecules. r²SCAN missed 19 measured shifts of the substrate's own top atoms by 0.07 eV on average, or 20% of their mean size (RPBE by 0.06 eV and PBEsol by 0.06 eV), and by 0.1 at most, and had the right sign in 15 of the 15 of 0.2 eV or more. It missed 34 binding energies by 0.20 eV on average, or 0.05% (RPBE by 0.26 eV and PBEsol by 0.27 eV), and by 0.7 at most. In a change of those from one species or surface to another it missed by 0.29 eV, or 23% of the changes' mean size. That met our own marks. On the molecules by which we chose the PAW files, r²SCAN's shifts differed on average from those of all-electron PySCF, whose whole core relaxes, by 0.03 eV for O (2%; 8 molecules; 0.05 eV in the final-state part alone) and 0.03 eV for Pt (2%; 3 molecules; 0.05 eV in the final-state part alone). In tests on Al, Cu or Ru, a line moved by 0.02 eV on average and 0.07 at most with the holes twice as far apart, at the same coverage (6 holes, in PBEsol); by 0.01 eV on average and 0.02 at most with a finer k-mesh (6 holes, in PBEsol); by 0.04 eV on average and 0.14 at most with a cutoff of 600 eV and exact projectors (6 holes, in r²SCAN). At the top of a tall species the holes' distance moved one by 0.11 eV. No thicker slab of a metal was tested. No shift of a surface species from a free molecule was checked against measurements, and such a one also has the error of the face's vacuum level. The lines are for this coverage, and include the field of the species in the other cells. In three PBEsol tests outside metals, a quarter of the coverage moved a line by 0.14 to 0.37 eV, or 14 to 27% of the species' change to the vacuum level. A line also depends on its structure: bonds 0.02 Å shorter moved one molecule's Hf 4f by 0.22 eV.", "doubts_on_the_structure": ["The program warned of the electronic state or energy of the lowest product (unconfirmed nonmagnetic state)."], "substrate": {"about": "Its own lines are of a hole in a supercell of 64 atoms of the bulk crystal, at the slab's calculated lattice. The scales' crystals have lattices of their own, so even a pure metal's line can differ a little from the one that sets its scale.", "binding_energy_eV": {"Pt 4f7/2": {"r²SCAN": 71.06, "RPBE": 71.06, "PBEsol": 71.06}}, "clean_face's_work_function_eV": {"r²SCAN": 5.79, "RPBE": 5.53, "PBEsol": 5.84}, "work_function_with_the_species_in_r²SCAN_eV": 5.54}, "lines": [{"line": "O 1s", "atom": "O1", "which_is": "O in OH, bonded to H, and to 2 Pt of the surface", "atoms_like_it_with_itself": 1, "bond_lengths_ang": {"H": [0.97], "surface Pt": [2.13, 2.13]}, "height_over_the_clean_face's_outermost_heavy_atom_ang": 1.6, "binding_energy_eV": {"r²SCAN": 530.37, "RPBE": 530.46, "PBEsol": 530.56}, "shifts": [{"from": "free H2O's O bonded to 2 H", "eV": {"r²SCAN": -3.74, "RPBE": -3.91, "PBEsol": -3.5}, "initial-state_part_in_r²SCAN_eV": 2.05, "final-state_part_in_r²SCAN_eV": -5.79}], "in_r²SCAN": {"bader_charge_without_and_with_the_hole_e": [-0.98, -0.77], "species'_gain_of_bader_electrons_with_the_hole": 0.61, "correction_for_the_hole's_images_already_included_eV": -0.01}}, {"line": "Pt 4f7/2", "atom": "Pt2", "which_is": "surface Pt bonded to 9 Pt, and to O of the species", "atoms_like_it_with_itself": 2, "bond_lengths_ang": {"Pt": "2.70 to 2.90", "species O": [2.13]}, "height_over_the_clean_face's_outermost_heavy_atom_ang": 0.0, "binding_energy_eV": {"r²SCAN": 71.12, "RPBE": 71.07, "PBEsol": 71.08}, "shifts": [{"from": "the substrate's own line", "eV": {"r²SCAN": 0.06, "RPBE": 0.01, "PBEsol": 0.01}, "initial-state_part_in_r²SCAN_eV": -0.03, "final-state_part_in_r²SCAN_eV": 0.09}], "in_r²SCAN": {"bader_charge_without_and_with_the_hole_e": [0.15, 0.17], "correction_for_the_hole's_images_already_included_eV": 0.0}}, {"line": "Pt 4f7/2", "atom": "Pt3", "which_is": "surface Pt bonded to H and 9 Pt", "atoms_like_it_with_itself": 3, "bond_lengths_ang": {"H": [1.84], "Pt": "2.72 to 2.86"}, "height_over_the_clean_face's_outermost_heavy_atom_ang": 0.1, "binding_energy_eV": {"r²SCAN": 70.87, "RPBE": 70.84, "PBEsol": 70.83}, "shifts": [{"from": "the substrate's own line", "eV": {"r²SCAN": -0.2, "RPBE": -0.22, "PBEsol": -0.23}, "initial-state_part_in_r²SCAN_eV": -0.41, "final-state_part_in_r²SCAN_eV": 0.21}], "in_r²SCAN": {"bader_charge_without_and_with_the_hole_e": [-0.02, 0.04], "range_of_the_like_atoms'_initial-state_shifts_from_this_one_eV": [-0.02, 0.03], "correction_for_the_hole's_images_already_included_eV": 0.0}}], "agreement_of_the_functionals": {"shifts_whose_sign_they_agree_on": 2, "shifts_whose_sign_they_disagree_on": 0, "other_shifts_within_0.1_eV_of_zero_in_one_or_more": 1, "their_mean_span": "0.16 eV, or 12% of the shifts' mean size"}, "clean_face's_top_atoms'_binding_energies_in_r²SCAN_eV": ["Pt bonded to 9 Pt, 0.0 Å deep: 70.72", "Pt bonded to 12 Pt, 2.3 Å deep: 71.01"], "structure": {"about": "In Å, with z along the outward normal. The atoms with lines are numbered, and the rest of the species and the slab's nearest atoms follow.", "cell_ang": [[11.102, 0.0, 0.0], [-5.551, 9.615, 0.0], [0.0, 0.0, 19.0]], "atoms": ["O1 0.00 0.00 0.00", "Pt2 1.41 0.24 -1.58", "Pt3 5.60 2.62 -1.55", "H 0.01 0.83 0.50", "H 4.18 1.80 -0.71", "Pt -1.42 0.26 -1.57", "Pt 2.75 0.94 -3.81", "Pt 8.32 2.65 -1.60", "Pt 6.96 4.99 -1.62", "Pt 6.95 0.18 -1.61", "Pt 2.77 2.67 -1.55", "Pt 4.17 5.01 -1.62", "Pt 4.20 0.15 -1.56", "Pt 6.94 3.34 -3.90", "Pt 0.01 0.97 -3.90", "Pt 0.01 2.68 -1.66", "Pt 4.18 3.34 -3.89", "Pt 2.80 -2.22 -1.63", "Pt 5.56 0.96 -3.89", "Pt 0.02 -2.30 -1.69", "Pt 1.41 -1.44 -3.90"]}, "run_times": ["the ground state of a slab in VASP, in PBEsol and then RPBE and then r²SCAN (67 atoms): 1,393 s on 16 vCPUs (AMD EPYC).", "a core hole of a slab in VASP, in PBEsol and then RPBE and then r²SCAN, 3 runs (67 atoms): 1,297 to 2,407 s each on 16 vCPUs (AMD EPYC, Intel Xeon)."]}